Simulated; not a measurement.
{"formula": "Na2LiIrO4", "space_group": "P2/m", "property": "magnetic ordering temperature, exchange couplings and magnons", "method": {"name": "r²SCAN fit to collinear orders' energies, with a classical Monte Carlo", "program": "The DFT code and UppASD 6.0.2", "known_error": "On insulators in our tests, it came within a quarter of the measured ordering temperature for 8 of 17, and was mostly too high."}, "notes": ["The couplings are from the energies of collinear orders, with the relaxed crystal held. 20 runs were made, in cells of up to 32 atoms. The k-meshes have 60 to 135 points.", "The magnons are from linear spin-wave theory without anisotropy.", "The Curie–Weiss temperature is much rougher than an ordering temperature, and can have the wrong sign where couplings compete.", "A coupling's neighbours are the number of such pairs that an atom of its first site has, on average.", "With the same couplings, quantum spins S would have mean-field and Curie–Weiss temperatures (S + 1)/S times as large as these classical ones.", "The values leave out spin–orbit coupling.", "The remaining notes are on the crystal's structure and ground state.", "With spin–orbit coupling a gap in r²SCAN is usually too narrow, so it needn't be nearer the real one than the gap without.", "The magnetic orders were compared without spin–orbit coupling, which is strong on Ir, and can change which is lowest.", "r²SCAN can choose the wrong magnetic order, or give one to a crystal that really has none."], "caution": "The crystal's structure or ground state is in some doubt; see the notes after the results.", "values": {"neel_temperature_K": 49, "mean_field_temperature_K": 72, "curie_weiss_temperature_K": -24, "model_keeps_the_order": true, "magnon_bandwidth_meV": 30, "fastest_magnon_speed_km_per_s": 8.1, "slowest_magnon_speed_km_per_s": 3.2, "mean_spins_with_what_they_induce_μB": {"Ir": 2.0}, "chief_couplings": [{"pair": "Ir–Ir", "distance_Å": 3.14, "neighbours": 2, "spins": "parallel", "J_meV": 4.52}, {"pair": "Ir–Ir", "distance_Å": 5.18, "neighbours": 2, "spins": "opposed", "J_meV": -2.91}, {"pair": "Ir–Ir", "distance_Å": 5.48, "neighbours": 2, "spins": "opposed", "J_meV": -1.1}, {"pair": "Ir–Ir", "distance_Å": 6.05, "neighbours": 4, "spins": "opposed", "J_meV": -0.36}, {"pair": "Ir–Ir", "distance_Å": 6.26, "neighbours": 2, "spins": "parallel", "J_meV": -0.19}, {"pair": "Ir–Ir", "distance_Å": 6.28, "neighbours": 2, "spins": "parallel", "J_meV": -1.22}, {"pair": "Ir–Ir", "distance_Å": 6.31, "neighbours": 4, "spins": "opposed", "J_meV": -0.71}]}, "structure": {"cell": {"a": 5.176, "b": 3.139, "c": 5.478, "beta": 108.05}, "sites": [["Na", "1a", 0, 0, 0], ["Na", "1e", 0.5, 0.5, 0], ["Li", "1f", 0, 0.5, 0.5], ["Ir", "1g", 0.5, 0, 0.5], ["O", "2m", 0.2659, 0, 0.7076], ["O", "2n", 0.2815, 0.5, 0.301]], "relaxed_in": "r²SCAN", "starting_structure": "a calculated one from the Alexandria database"}, "ground_state": {"method": "r²SCAN", "program": "dft", "energy_above_hull_meV_per_atom": 0, "magnetic_order": "antiferromagnetic"}, "notes_on_the_results": {"notes": ["They are fitted to E = −Σ J e·e over pairs of unit vectors, so a positive J favours parallel spins. There are 7 couplings, out to 6.3 Å, which take in those of longer bonds. The fit misses the energies by 0.06 meV per spin, where those energies span 17 meV per spin.", "All of one atom's couplings add up to: Ir +18.5 meV. In such a sum each counts as positive where it favours this order. In the model, parallel spins lie 12 meV per spin above this order, with the structure held.", "In the model this order is stable against every small turn, so no spiral, canting or other order lies lower.", "The remaining notes are on the crystal's structure and ground state.", "Without a U, the gap in r²SCAN of a compound with moments on an open d shell can be several times too narrow.", "By the formula's charges, its Ir has four 5d electrons, and in an octahedron spin–orbit coupling usually leaves such an ion with no moment (J = 0). So the real crystal may well have no moments on Ir, and no order of them. In our tests K₂OsBr₆ and Ba₂YIrO₆ kept their moments even with the coupling, though both are really non-magnetic (Warzanowski et al., doi:10.1103/PhysRevB.108.125120, 2023; and Hammerath et al., arXiv:1707.06027, 2017)."]}, "run_times": {"this_property": ["r²SCAN single point, 20 runs (spin-polarised): from 7 s (16 atoms, 120 k-points) to 37 s (32 atoms, 75 k-points) on 16 vCPUs, summing to 4.6 min.", "UppASD, classical Heisenberg Monte Carlo temperature scan with the model's ground state and spin waves (2 spins and 18 couplings per cell, supercells of some thousands of spins): 30 s on 16 vCPUs (AMD EPYC).", "Together these used 82 vCPU-minutes."]}}